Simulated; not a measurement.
{"formula": "Rb2AgCl3", "space_group": "Pnma", "property": "surface energy and band edges", "of": {"face": "(1 0 0)", "termination": "Rb, with Cl at 0.46 Å beneath it as cut"}, "method": {"name": "r²SCAN+rVV10 on a slab, with HSE06 for the band edges that are marked so", "program": "dft", "known_error": "In our tests on ten faces, ionisation energies were on average 0.4 eV off in HSE06 and 0.8 in r²SCAN, and up to 1.1 and 1.7 too low (MgO), and seven faces' affinities 0.3 and 0.4 eV off on average, and up to 0.9 and 1.2; the surface energy is untested."}, "notes": ["The band edges are the crystal's own, and leave out the face's states in the gap.", "The cut parts a slightly buckled plane of atoms, and a face that ends in the whole plane can have very different values.", "The cut breaks 12.8 Rb–Cl (3.27 to 3.42 Å) and 2.6 Ag–Cl (2.58 Å) bonds per nm², for the two new faces together.", "The slab is bare and stoichiometric. A learned potential (PET-OMat) chose its cut and starting positions, from which r²SCAN+rVV10 relaxed it, with its middle held. A reconstruction may have been missed.", "The remaining notes are on the crystal's structure and ground state.", "r²SCAN+rVV10 puts Cu's and Ag's filled d levels too high, so such a compound's gap is typically 1 to 2 eV too narrow, and can close."], "values": {"surface_energy_J_per_m2": 0.36, "ionisation_energy_eV": 5.64, "electron_affinity_eV": 2.15, "ionisation_energy_hse06_eV": 6.34, "electron_affinity_hse06_eV": 1.83, "gap_at_face_eV": 3.12, "filled_surface_states_above_valence_top_eV": 0.37, "tensile_surface_stress_averaged_over_directions_N_per_m": 0.0, "outer_atoms_move_out_from_slab_middle_A": {"Rb": -0.27}}, "structure": {"cell": {"a": 9.065, "b": 4.446, "c": 17.639}, "sites": [["Rb", "4c", 0.0723, 0.25, 0.2122], ["Rb", "4c", 0.2434, 0.25, 0.9584], ["Ag", "4c", 0.1231, 0.25, 0.6328], ["Cl", "4c", 0.0057, 0.25, 0.4023], ["Cl", "4c", 0.1925, 0.25, 0.7752], ["Cl", "4c", 0.3831, 0.25, 0.5732]], "relaxed_in": "r²SCAN+rVV10", "starting_structure": "a measured one from the Crystallography Open Database", "slab": {"atoms": 72, "thickness_A": 27.2, "surface_cell": {"a": 4.45, "b": 17.64, "gamma": 90.0}}}, "ground_state": {"method": "r²SCAN+rVV10", "program": "dft", "energy_above_hull_meV_per_atom": 0, "magnetic_order": "none"}, "notes_on_the_results": {"notes": ["Another cut of this face gives 0.34 J/m²."]}, "run_times": {"this_property": ["The learned potential PET-OMat, first guess at the structure, which DFT may not use (24 atoms): 8 s on 4 vCPUs (AMD EPYC).", "The learned potential PET-OMat, screening and relaxations of candidate slabs, 3 runs (at most 128 atoms): from 98 s (1 face) to 6.8 min (14 faces) on 16 vCPUs, summing to 11 min.", "r²SCAN+rVV10 single point, 15 runs (cell with vacuum): from 13 s (24 atoms, 15 k-points) to 65 s (72 atoms, 10 k-points) on 16 vCPUs (AMD EPYC), summing to 8.2 min.", "r²SCAN+rVV10 single point, 4 runs (24 atoms): from 23 s (6 k-points, cell with vacuum) to 26 s (30 k-points) on 4 vCPUs (AMD EPYC), summing to 99 s.", "r²SCAN+rVV10 relaxation in a fixed cell, 10 runs (cell with vacuum): from 18 s (24 atoms, 8 k-points, 5 steps) to 62 s (72 atoms, 4 k-points, 6 steps) on 16 vCPUs (AMD EPYC), summing to 6.0 min.", "r²SCAN+rVV10 single point with band energies, 5 runs (cell with vacuum): from 65 s (48 atoms, 15 k-points, bands at 21 k-points) to 3.3 min (72 atoms, 10 k-points, bands at 21 k-points) on 16 vCPUs (AMD EPYC), summing to 11 min.", "r²SCAN+rVV10 single point with band energies, 2 runs (24 atoms, bands at 1 k-point): 17 s (10 k-points) and 21 s (18 k-points) on 4 vCPUs (AMD EPYC).", "HSE06 single point (24 atoms, 10 k-points): 18 s on 32 vCPUs (AMD EPYC).", "HSE06 single point, 5 runs (cell with vacuum): from 48 s (24 atoms, 6 k-points) to 1.7 min (48 atoms, 3 k-points) on 16 vCPUs (AMD EPYC), summing to 6.8 min.", "Together these used 12 vCPU-hours.", "These runs were for 5 cuts of its faces together."]}}